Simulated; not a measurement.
{"formula": "Y4SnSbN", "space_group": "Cmcm", "property": "magnetic ground state among collinear orders", "method": {"name": "r²SCAN+rVV10", "program": "dft", "known_error": "On metals with no moment on V to Ni or in an f shell in our tests, it told rightly whether a magnet has a net moment or is an antiferromagnet in 4 of 7, gave moments to 7 of 18 that have no magnetic order, and made weak magnets' moments several times too large. Its competing phases and elements may have used any of our builds. Put on one zero, their energies agreed within 0.13 meV per atom in nine of ten, but about one magnetic run in fifty ended in another state."}, "notes": ["The moments are spins alone, and a site's is that within a sphere whose radius is about 0.4 of its atom's shortest bond.", "A label such as Y1 counts that element's sites, in the structure's order.", "The values with spin–orbit coupling rest on a further run, with no atom moved and the spins started along c. All the others leave it out.", "The polarisation is averaged over about 0.1 eV."], "caution": "Some of these results are doubtful; see the notes after them.", "values": {"magnetic_order": "ferromagnetic", "kind_of_order_is_decided_in_this_method": true, "net_moment_μB_per_formula_unit": 1.52, "magnetisation_T": 0.1, "site_moments_μB": {"Y1": 0.16, "Y2": 0.15, "Y3": 0.09, "Sn": -0.04, "Sb": -0.03}, "spin_polarisation_at_fermi_level_percent": 22, "with_spin_orbit": {"sizes_of_spin_moments_μB": {"Y": 0.13}, "net_spin_moment_μB_per_formula_unit": 1.55}, "without_it_on_the_same_k_points": {"sizes_of_spin_moments_μB": {"Y": 0.13}, "net_spin_moment_μB_per_formula_unit": 1.55}, "list_of_orders": [{"order": "parallel spins", "energy_meV_per_magnetic_atom": 0}, {"order": "no moments", "energy_meV_per_magnetic_atom": 17.9}]}, "structure": {"cell": {"a": 6.548, "b": 16.069, "c": 6.55}, "sites": [["Y", "4c", 0, 0.0863, 0.25], ["Y", "4c", 0, 0.4146, 0.25], ["Y", "8d", 0.25, 0.25, 0], ["Sn", "4c", 0, 0.608, 0.25], ["Sb", "4c", 0, 0.8915, 0.25], ["N", "4c", 0, 0.2498, 0.25]], "relaxed_in": "r²SCAN+rVV10", "starting_structure": "a calculated one from the Alexandria database"}, "ground_state": {"method": "r²SCAN+rVV10", "program": "dft", "energy_above_hull_meV_per_atom": 82}, "notes_on_the_results": {"notes": ["By their coarse meshes of k-points, the list's energies can be several meV off.", "The pairs that N bridges at over 140° are Y–N–Y at 4.63 Å (180°) and 5.28 Å (180°). DFT often gives a metal weak moments that the real one lacks, so this one's may not be real.", "This is the lowest state found from nine collinear starts. The list's distances and energies, per Y, are from rougher runs with fewer k-points, on the structure relaxed from parallel spins. With the two compared states relaxed and with the full k-points, the best other state lies 14.7 meV per Y higher."]}}